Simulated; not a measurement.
{"material": "amorphous Si₃₆La₁₄Te₅₀ oxide", "nominal_atomic_percent": {"La": 4.78, "O": 65.87, "Si": 12.29, "Te": 17.06}, "how_its_cells_were_made": "The learned potential PET-MAD-S 1.6 cooled 6 melts of about 99 atoms (starting temperature 3400 to 4100 K) at 74 to 89 K/ps, with its pressure corrected to DFT's, to 45% of their starting temperature, and then to 300 K in a few ps. VASP, in r²SCAN+rVV10 without spin, then relaxed each glass's atoms and volume at 0 K. Springs kept the hot anions from pairing. So fast a quench leaves more disorder than a real glass has, and the composition may really crystallise or unmix.", "cells": 6, "density": {"method": "The volume that VASP's r²SCAN+rVV10 gave after the learned potential's quench.", "known_error": "It was 4% from the measured density (root mean square) in 45 oxide glasses and dense films.", "g_per_cm3": 4.62}, "thermal_conductivity": {"method": "Calculated by the harmonic theory of Allen and Feldman, in r²SCAN+rVV10 without spin, by our plane-wave PAW DFT code. That relaxed each cell's atoms again at its volume, to 0.003 eV/Å, and found its force constants by perturbation theory, at 500 eV and Γ. They were interpolated to 4×4×4 wavevectors, with the long-ranged forces of the Born charges. A mode's diffusivity sums its couplings to the others by the heat flux, and we gave that sum's delta function a Gaussian's standard deviation of 1 to 1.1 meV, which is four spacings of the lower half of the modes. The modes have Bose–Einstein statistics, and the structure is frozen at every temperature. Anharmonicity, the long free paths of sound waves, any electrons' heat and a film's interfaces are left out.", "known_error": "It usually reads low, and it failed its check on films. For about 55 bulk oxide glasses at room temperature, it gave a median 0.8 of the measured value, and 0.65 to 1.1 for eight in ten. About a quarter of those were measured as diffusivities, which we multiplied by our own heat capacities. For 19 oxide and nitride films the median was 0.8 too, but that range was 0.5 to 1.6, and it predicted the changes between one laboratory's films no better than assuming none. In–Zn and In–Ga–Zn oxides read 0.45 to 0.75, and no oxide of Hf or Zr could be checked. Other temperatures are nearly unchecked, and the cold values can be much lower still, as Si₃N₄'s was at 100 K.", "numerical_tests": "In tests on three to fourteen oxide cells each, other k-points, a higher cutoff or HSE06 moved the value at 300 K by under 2%. Twice the atoms moved Al₂O₃'s by 2%, and SiO₂'s by −1 ± 8%. VASP's force constants, with our own sum, agreed within 3% in two cells.", "cautions": ["Some of these results are doubtful; see the notes after them."], "at_300_k_w_per_m_k": 0.523, "its_standard_error_over_the_cells": 0.02, "by_cell_at_300_k_w_per_m_k": {"1": 0.546, "2": 0.491, "3": 0.534, "4": 0.526, "5": 0.579, "6": 0.461}, "thermal_diffusivity_at_300_k_mm2_per_s": 0.267, "by_temperature_w_per_m_k": {"100 K": 0.311, "150 K": 0.398, "200 K": 0.455, "250 K": 0.494, "300 K": 0.523, "400 K": 0.56, "500 K": 0.583, "600 K": 0.597}, "notes_on_the_results": {"cautions": ["In cell 1, some interpolated modes away from Γ are imaginary, and are left out."]}}, "minimum_thermal_conductivity": {"method": "Cahill and Pohl's formula, for comparison, with the speeds of sound from Voigt's averages of VASP's r²SCAN+rVV10 elastic constants. For those a learned potential proposed how the ions follow a strain.", "known_error": "For about 75 oxides and nitrides, the value at 300 K was a median 1.0 times the measured one, and 0.7 to 1.6 for eight in ten. Such cells' Young's moduli average about a fifth under the measured ones, so the speeds are probably a tenth low.", "longitudinal_and_transverse_speeds_km_per_s": [3.66, 2.12], "at_300_k_w_per_m_k": 0.68, "at_high_temperature_w_per_m_k": 0.72}, "thermodynamics": {"method": "Our harmonic sums over the same r²SCAN+rVV10 modes of our DFT code, at constant volume.", "known_error": "They weren't checked against measurements. They leave out anharmonicity, expansion, the glass transition and the configurational entropy.", "heat_capacity_j_per_g_k": {"100 K": 0.196, "150 K": 0.277, "200 K": 0.338, "250 K": 0.386, "300 K": 0.423, "400 K": 0.475, "500 K": 0.508, "600 K": 0.528}, "vibrational_entropy_at_300_k_j_per_k_and_mole_of_atoms": 20.9, "zero_point_energy_mev_per_atom": 75.7}, "vibrations": {"method": "Our sums over the same harmonic r²SCAN+rVV10 modes and Allen–Feldman diffusivities of our DFT code, with the cells pooled. A participation ratio is 1 where all atoms share a mode's energy equally.", "known_error": "They weren't checked against measurements. In four cells of various glasses, VASP's wavenumbers agreed within about 5 cm⁻¹ (root mean square). So small a cell describes the lowest band poorly, and overstates a localised mode's participation ratio.", "columns": ["per cent of the modes", "their mean diffusivity in mm²/s", "per cent of the conductivity at 300 K", "their mean participation ratio at Γ", "per cent of the infrared intensity at Γ, by the Born charges of every cell"], "by_wavenumber_per_cm": {"0 to 100": [13.0, 0.458, 30.8, 0.26, 1.3], "100 to 200": [17.8, 0.302, 26.8, 0.36, 5.6], "200 to 300": [15.2, 0.247, 17.4, 0.37, 10.3], "300 to 400": [12.8, 0.236, 12.6, 0.33, 10.7], "400 to 500": [9.6, 0.169, 5.9, 0.26, 7.5], "500 to 600": [6.4, 0.102, 2.0, 0.17, 6.7], "600 to 700": [5.4, 0.102, 1.3, 0.1, 10.0], "700 to 800": [5.9, 0.096, 1.1, 0.1, 9.8], "800 to 900": [4.2, 0.103, 0.6, 0.09, 11.2], "900 to 1000": [5.2, 0.164, 1.0, 0.12, 15.8], "1000 to 1100": [3.5, 0.164, 0.5, 0.08, 9.1], "1100 to 1200": [0.8, 0.057, 0.0, 0.03, 1.9], "1200 to 1300": [0.1, 0.041, 0.0, 0.03, 0.1]}}, "dielectric_response": {"method": "Perturbation theory in r²SCAN+rVV10 by our DFT code, on a shifted 2×2×2 mesh, with the ions' part from the harmonic modes at Γ. One soft mode can dominate that part in a cell, so these are medians over every cell.", "known_error": "These weren't themselves checked against measurements. In 356 oxide cells both constants were a median 2% above those of a method in VASP, whose static constant erred by about 25% against measured oxides. That one was 1.6 to 1.8 times too high for five of nine films with much La or Zr, and only 0.4 to 0.6 of the four highest measured constants, those of Nb₂O₅, SrTa₂O₆, LaLuO₃ and a bismuth borate.", "electronic_dielectric_constant": 3.58, "static_dielectric_constant": 13.8, "mean_born_charges_e": {"La": 4.21, "O": -2.01, "Si": 3.55, "Te": 4.0}}, "run_times": ["r²SCAN+rVV10 relaxation, perturbation theory with a field and Allen–Feldman sums in our DFT code, 6 runs (97 to 102 atoms): 449 to 763 s each on 16 vCPUs (AMD EPYC)."]}